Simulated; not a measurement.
{"material": "P-62m Pd₂Si(10-10) on P6₄22 TaSi₂(10-10)", "family": "joints between two conductors", "design": {"substrate": "TaSi2", "film": "Pd2Si", "fit": 1}, "method": "One abrupt interface between two stoichiometric slabs in vacuum, at 0 K, with the film strained to the substrate. Indices are on the axes of each space group's standard setting. Each crystal was relaxed beforehand in r²SCAN+rVV10 in VASP. The learned potential PET-MAD ranked its faces and endings, and with D3 chose the arrangement, and but for magnetic metals and some other magnets set the film's thinning and inner displacements and each slab's far face, which DFT holds as they are. r²SCAN+rVV10 in our DFT code (PAW, 480 eV, dipole correction) relaxed up to 6 Å on each side of the interface, and the same atoms of each slab alone, for up to three pairs of endings. The values are those of the pair with the highest work of separation less the cost of its two cuts, which is the potential's less what the bare slabs gain in DFT.", "check_against_measurements": {"summary": "The works were compared with published values for 30 pairs. The 6 pairs of solid elements, whose values rest on estimated surface energies, were 0.27 J/m² off (root mean square), but the 24 of a metal on a carbide, nitride or boride, mostly measured as liquid drops and then raised by 28% (the median by which the solid metals' calculated surface energies exceed their liquids' measured surface tensions), were 1.3 J/m² too high on average, and their differences hardly beat predicting none (1.15 against 1.26 J/m²). The work functions of 41 faces, nearly all of elements, were 0.31 eV off, and 0.11 eV too low on average. Works between other compounds, and the distance, are unchecked. About a fifth of the library was added after this comparison: most of its magnets, ordered alloys and semimetals, every crystal of over 24 atoms, and those with Pr, Nd or a noble gas.", "properties": {"work of separation": {"bar": "missed, with an error in a change of 1.18 J/m², against a bar of 0.45 and 1.44 for predicting no change", "least_change_taken_as_resolved": "1.45 J/m²"}, "contact potential": {"bar": "missed, with an error in a change of 0.41 eV, against a bar of 0.30 and 0.82 for predicting no change", "least_change_taken_as_resolved": "0.45 eV"}}}, "warnings": ["Nothing tests how far the two crystals would react in time, or whether this interface could be grown. Other faces, endings or oxygen contents can give very different values."], "caution": "Some of these results are doubtful; see the notes after them.", "substrate": {"formula": "TaSi2", "space_group": "P6_422", "lattice_lengths_A": [4.767, 4.767, 6.553], "face": "(10-10)", "cells_in_the_ending": 1, "outer_planes_before_relaxing": "Ta, Si₂ at 0.7 Å, Si at 1.3 Å, Ta₂ at 2.1 Å", "on_the_relaxed_bare_face": "each element's outermost atom lies at a depth of 0.0 Å for Ta and 0.3 Å for Si", "bare_work_function_eV": 3.83}, "film": {"formula": "Pd2Si", "space_group": "P-62m", "lattice_lengths_A": [6.466, 6.466, 3.492], "face": "(10-10)", "cells_in_the_ending": 1, "outer_planes_before_relaxing": "Pd, Si at 0.4 Å, Pd at 0.7 Å, Pd at 1.9 Å", "on_the_relaxed_bare_face": "each element's outermost atom lies at a depth of 0.0 Å for Pd and 0.3 Å for Si", "note": "The lattice lengths are the unstrained crystal's, and the bare levels the strained film's.", "bare_work_function_eV": 4.78}, "fit": "4 cells of Pd₂Si(10-10) on 3 of TaSi₂(10-10), with [1-210] along [0001], in 93.7 Å² and 189 atoms; the film is strained by +2.4% and +1.3% in the plane and −2.3% along its normal", "values": {"work_of_separation_J_per_m2": 3.34, "shortest_distance_across_A": 2.29, "contact_potential_eV": 0.95}, "standard_errors": {"work_of_separation_J_per_m2": 0.04, "contact_potential_eV": 0.03, "shortest_distance_across_A": 0.02}, "definitions": {"work_of_separation_J_per_m2": "The energy to part the interface into two relaxed slabs, with the film still strained.", "shortest_distance_across_A": "The shortest distance between an atom of the substrate and one of the film.", "contact_potential_eV": "The film's work function less the substrate's, on the bare faces that join.", "standard_errors": "Rough allowances for tied endings, a field in a slab, charge in r²SCAN's bands or a semimetal's gap on the k-mesh. They aren't statistical, and leave out the method's own error."}, "search": ["the learned potential PET-MAD, with D3's dispersion, relaxed 48 placings of 6 pairs of endings, and has a work of separation of 3.82 J/m² for this one", "TaSi₂ ends, before relaxing and in one cell of its face, in Ta, Si₂ at 0.7 Å, Si at 1.3 Å, Ta₂ at 2.1 Å", "Pd₂Si ends, before relaxing and in one cell of its face, in Pd, Si at 0.4 Å, Pd at 0.7 Å, Pd at 1.9 Å"], "other_endings": ["in the same DFT with Pd₂Si ending in Pd, Si at 0.3 Å, Pd at 0.7 Å, Pd₂Si at 2.2 Å, which ranks 0.20 J/m² behind: contact potential +0.89 eV and work of separation 3.26 J/m², with a bare work function of 4.72 eV for Pd₂Si and Pd–Si nearest across (its joined cell's furthest atom, of Pd, moved 0.62 Å)", "in the same DFT with Pd₂Si ending in Pd₂Si, Pd at 1.5 Å, Si at 1.9 Å, Pd at 2.2 Å, which ranks 0.37 J/m² behind: contact potential +0.97 eV and work of separation 3.23 J/m², with a bare work function of 4.80 eV for Pd₂Si and Pd–Si nearest across (its joined cell's furthest atom, of Si, moved 0.79 Å)", "another pair of endings ties with the first, in this ranking or in the potential's alone, so its values could have come first"], "bonding": "shortest distance across 2.29 Å (Pd–Si, the film's atom first); contacts within 1.17 times their covalent radii and 0.7 Å of both atoms' shortest: Pd–Si 12.8 per nm² at 2.29–2.70 Å, Si–Si 3.2 per nm² at 2.47–2.59 Å, Si–Ta 6.4 per nm² at 2.51–2.79 Å, Pd–Ta 12.8 per nm² at 2.78–3.23 Å", "structure": {"cell_A": [[0.0, 6.553, 0.0], [-14.302, 0.0, 0.0], [0.0, 0.0, 40.32]], "symbols": "Si Si Si Ta Ta Si Si Si Ta Si Si Si Ta Ta Si Si Si Ta Si Si Si Ta Ta Si Si Si Ta Si Si Si Ta Ta Si Si Si Ta Si Si Si Ta Ta Si Si Si Ta Si Si Si Ta Ta Si Si Si Ta Si Si Si Ta Ta Si Si Si Ta Si Si Si Ta Ta Si Si Si Ta Si Si Si Ta Ta Si Si Si Ta Pd Pd Si Pd Si Pd Pd Si Pd Pd Pd Si Pd Si Pd Pd Si Pd Pd Pd Si Pd Si Pd Pd Si Pd Pd Pd Si Pd Si Pd Pd Si Pd Pd Pd Si Pd Si Pd Pd Si Pd Pd Pd Si Pd Si Pd Pd Si Pd Pd Pd Si Pd Si Pd Pd Si Pd Pd Pd Si Pd Si Pd Pd Si Pd Pd Pd Si Pd Si Pd Pd Si Pd Pd Pd Si Pd Si Pd Pd Si Pd Pd Pd Si Pd Si Pd Pd Si Pd Pd Pd Si Pd Si Pd Pd Si Pd", "substrate_atoms": 81, "positions_from_the_learned_potential_A": [[-6.13, 6.34, 6.59], [-8.16, 2.4, 6.59], [-4.77, 4.37, 7.02], [-8.4, 0.01, 7.74], [-5.9, 2.18, 7.75], [-7.15, 4.37, 8.37], [-8.26, 2.17, 9.17], [-6.04, 0.02, 9.17], [-9.54, 4.37, 9.79], [-8.3, 6.53, 10.44], [-6.01, 2.2, 10.45], [-7.15, 4.37, 11.06], [-5.96, 0.0, 11.83], [-8.34, 2.18, 11.83], [-9.54, 4.36, 12.56], [-5.89, 2.19, 13.22], [-8.4, 6.54, 13.19], [-7.15, 4.37, 13.87], [-5.92, 0.03, 14.53], [-8.39, 2.16, 14.48], [-4.75, 4.41, 15.13], [-8.33, 6.48, 15.81], [-5.93, 2.24, 15.88], [-7.17, 4.38, 16.79], [-8.29, 2.18, 17.06], [-6.15, 0.08, 17.34], [-9.63, 4.15, 17.96], [-1.36, 6.34, 6.59], [-3.39, 2.4, 6.59], [-0.0, 4.37, 7.02], [-3.64, 0.01, 7.74], [-1.13, 2.18, 7.75], [-2.38, 4.37, 8.37], [-3.49, 2.17, 9.17], [-1.27, 0.02, 9.17], [-4.77, 4.37, 9.79], [-3.53, 6.53, 10.44], [-1.24, 2.2, 10.45], [-2.39, 4.37, 11.06], [-1.19, 0.0, 11.83], [-3.58, 2.18, 11.83], [-4.76, 4.38, 12.57], [-1.14, 2.19, 13.21], [-3.64, 0.01, 13.25], [-2.38, 4.39, 13.85], [-1.13, 0.01, 14.53], [-3.62, 2.21, 14.53], [-0.0, 4.38, 15.14], [-3.64, 0.05, 15.98], [-1.2, 2.21, 15.86], [-2.35, 4.47, 16.64], [-3.4, 2.39, 17.25], [-1.15, 6.54, 17.28], [-4.73, 4.54, 17.85], [-10.9, 6.34, 6.59], [-12.93, 2.4, 6.59], [-9.54, 4.37, 7.02], [-13.17, 0.01, 7.74], [-10.66, 2.18, 7.75], [-11.92, 4.37, 8.37], [-13.03, 2.17, 9.17], [-10.8, 0.02, 9.17], [-0.0, 4.37, 9.79], [-13.06, 6.53, 10.44], [-10.77, 2.2, 10.45], [-11.92, 4.37, 11.06], [-10.73, 0.0, 11.83], [-13.11, 2.18, 11.83], [-14.3, 4.37, 12.56], [-10.67, 2.18, 13.22], [-13.17, 6.55, 13.24], [-11.92, 4.35, 13.87], [-10.67, 6.54, 14.51], [-13.17, 2.17, 14.53], [-9.55, 4.33, 15.14], [-13.09, 6.52, 15.93], [-10.73, 2.19, 15.88], [-12.0, 4.3, 16.72], [-13.24, 2.19, 17.23], [-10.67, 6.33, 17.12], [-0.09, 4.29, 17.93], [-13.9, 0.08, 33.43], [-1.38, 2.37, 33.73], [-13.9, 3.99, 33.69], [-1.38, 4.83, 32.35], [-1.38, 0.71, 31.99], [-13.9, 2.75, 31.51], [-13.9, 5.86, 30.43], [-1.38, 3.9, 30.1], [-1.38, 1.47, 29.76], [-13.9, 3.21, 28.31], [-1.38, 5.44, 28.3], [-13.9, 0.62, 28.3], [-1.38, 1.49, 26.86], [-1.39, 3.88, 26.49], [-13.9, 5.92, 26.13], [-13.9, 2.64, 25.01], [-1.39, 0.6, 24.65], [-1.38, 4.76, 24.28], [-13.97, 0.02, 22.97], [-1.38, 2.21, 22.85], [-13.97, 3.86, 22.88], [-1.27, 4.8, 21.16], [-1.25, 0.69, 20.97], [-13.73, 2.54, 20.59], [-13.83, 6.46, 19.44], [-2.49, 4.05, 19.18], [-1.41, 1.89, 18.73], [-3.17, 0.08, 33.43], [-4.96, 2.37, 33.73], [-3.17, 3.99, 33.69], [-4.96, 4.83, 32.35], [-4.96, 0.71, 31.99], [-3.17, 2.75, 31.51], [-3.17, 5.86, 30.43], [-4.96, 3.9, 30.1], [-4.96, 1.47, 29.76], [-3.17, 3.21, 28.31], [-4.96, 5.44, 28.3], [-3.17, 0.62, 28.3], [-4.96, 1.49, 26.86], [-4.96, 3.88, 26.49], [-3.17, 5.92, 26.13], [-3.17, 2.64, 25.01], [-4.96, 0.6, 24.65], [-4.96, 4.76, 24.28], [-3.11, 6.44, 22.82], [-4.86, 2.17, 22.94], [-3.12, 3.94, 22.79], [-4.85, 4.63, 21.23], [-4.77, 0.56, 21.11], [-3.15, 2.4, 20.79], [-3.12, 6.36, 19.48], [-6.68, 3.87, 19.3], [-5.07, 1.8, 18.75], [-6.75, 0.08, 33.43], [-8.54, 2.37, 33.73], [-6.75, 3.99, 33.69], [-8.53, 4.83, 32.35], [-8.53, 0.71, 31.99], [-6.75, 2.75, 31.51], [-6.75, 5.86, 30.43], [-8.53, 3.9, 30.1], [-8.54, 1.47, 29.76], [-6.75, 3.21, 28.31], [-8.54, 5.44, 28.3], [-6.75, 0.62, 28.3], [-8.53, 1.49, 26.86], [-8.54, 3.88, 26.49], [-6.75, 5.92, 26.13], [-6.75, 2.64, 25.01], [-8.54, 0.6, 24.65], [-8.54, 4.76, 24.28], [-6.73, 6.44, 22.83], [-8.67, 2.16, 22.83], [-6.69, 3.85, 22.88], [-8.3, 4.54, 21.24], [-8.54, 0.41, 21.11], [-6.66, 2.19, 20.99], [-6.49, 6.2, 19.77], [-8.59, 2.44, 19.61], [-8.72, 0.35, 18.53], [-10.32, 0.08, 33.43], [-12.11, 2.37, 33.73], [-10.32, 3.99, 33.69], [-12.11, 4.83, 32.35], [-12.11, 0.71, 31.99], [-10.32, 2.75, 31.51], [-10.32, 5.86, 30.43], [-12.11, 3.9, 30.1], [-12.11, 1.47, 29.76], [-10.32, 3.21, 28.31], [-12.11, 5.44, 28.3], [-10.32, 0.62, 28.3], [-12.11, 1.49, 26.86], [-12.11, 3.88, 26.49], [-10.32, 5.92, 26.13], [-10.32, 2.64, 25.01], [-12.11, 0.6, 24.65], [-12.11, 4.76, 24.28], [-10.36, 6.45, 22.86], [-12.1, 2.21, 22.9], [-10.35, 4.0, 22.81], [-12.47, 4.87, 21.46], [-12.13, 0.72, 21.06], [-10.58, 2.88, 20.69], [-10.47, 5.79, 20.08], [-12.12, 4.06, 19.2], [-11.57, 1.37, 18.62]], "relaxed_positions_A": [[-6.13, 6.34, 6.59], [-8.16, 2.4, 6.59], [-4.77, 4.37, 7.02], [-8.4, 0.01, 7.74], [-5.9, 2.18, 7.75], [-7.15, 4.37, 8.37], [-8.26, 2.17, 9.17], [-6.04, 0.02, 9.17], [-9.54, 4.37, 9.79], [-8.3, 6.53, 10.44], [-6.01, 2.2, 10.45], [-7.15, 4.37, 11.06], [-5.96, 0.0, 11.83], [-8.34, 2.18, 11.83], [-9.54, 4.36, 12.58], [-5.9, 2.18, 13.25], [-8.4, 6.54, 13.23], [-7.15, 4.37, 13.88], [-5.92, 0.02, 14.57], [-8.4, 2.17, 14.53], [-4.77, 4.42, 15.18], [-8.33, 6.48, 15.89], [-5.93, 2.23, 15.95], [-7.16, 4.38, 16.86], [-8.31, 2.21, 17.11], [-6.1, 0.08, 17.42], [-9.65, 4.14, 18.04], [-1.36, 6.34, 6.59], [-3.39, 2.4, 6.59], [-0.0, 4.37, 7.02], [-3.64, 0.01, 7.74], [-1.13, 2.18, 7.75], [-2.38, 4.37, 8.37], [-3.49, 2.17, 9.17], [-1.27, 0.02, 9.17], [-4.77, 4.37, 9.79], [-3.53, 6.53, 10.44], [-1.24, 2.2, 10.45], [-2.39, 4.37, 11.06], [-1.19, 0.0, 11.83], [-3.58, 2.18, 11.83], [-4.76, 4.38, 12.59], [-1.13, 2.19, 13.23], [-3.64, 0.02, 13.28], [-2.38, 4.38, 13.88], [-1.12, 0.01, 14.56], [-3.63, 2.22, 14.55], [0.01, 4.37, 15.19], [-3.61, 0.05, 16.02], [-1.23, 2.22, 15.92], [-2.37, 4.46, 16.71], [-3.48, 2.41, 17.27], [-1.1, 6.49, 17.32], [-4.74, 4.54, 17.94], [-10.9, 6.34, 6.59], [-12.93, 2.4, 6.59], [-9.54, 4.37, 7.02], [-13.17, 0.01, 7.74], [-10.66, 2.18, 7.75], [-11.92, 4.37, 8.37], [-13.03, 2.17, 9.17], [-10.8, 0.02, 9.17], [-0.0, 4.37, 9.79], [-13.06, 6.53, 10.44], [-10.77, 2.2, 10.45], [-11.92, 4.37, 11.06], [-10.73, 0.0, 11.83], [-13.11, 2.18, 11.83], [-14.29, 4.37, 12.58], [-10.67, 2.17, 13.26], [-13.16, 6.56, 13.26], [-11.92, 4.36, 13.89], [-10.66, 6.52, 14.55], [-13.16, 2.18, 14.62], [-9.55, 4.33, 15.18], [-13.06, 6.53, 15.97], [-10.71, 2.17, 15.93], [-12.02, 4.26, 16.82], [-13.63, 1.88, 17.71], [-10.69, 6.31, 17.21], [-0.1, 4.24, 17.98], [-13.95, 0.11, 33.56], [-1.43, 2.4, 33.86], [-13.95, 4.02, 33.83], [-1.43, 4.86, 32.48], [-1.43, 0.74, 32.12], [-13.95, 2.78, 31.64], [-13.95, 5.89, 30.56], [-1.43, 3.93, 30.23], [-1.44, 1.5, 29.89], [-13.95, 3.24, 28.44], [-1.43, 5.47, 28.44], [-13.95, 0.65, 28.44], [-1.43, 1.52, 26.99], [-1.44, 3.91, 26.63], [-13.95, 5.95, 26.26], [-13.95, 2.67, 25.14], [-1.44, 0.63, 24.78], [-1.43, 4.8, 24.41], [-14.01, 0.02, 23.09], [-1.42, 2.22, 22.96], [-14.01, 3.89, 23.0], [-1.34, 4.8, 21.33], [-1.34, 0.7, 21.1], [-13.8, 2.55, 20.66], [-13.9, 6.48, 19.55], [-2.44, 4.08, 19.23], [-1.57, 1.78, 18.8], [-3.22, 0.11, 33.56], [-5.01, 2.4, 33.86], [-3.22, 4.02, 33.83], [-5.01, 4.86, 32.48], [-5.01, 0.74, 32.12], [-3.22, 2.78, 31.64], [-3.22, 5.89, 30.56], [-5.01, 3.93, 30.23], [-5.01, 1.5, 29.89], [-3.22, 3.24, 28.44], [-5.01, 5.47, 28.44], [-3.22, 0.65, 28.44], [-5.01, 1.52, 26.99], [-5.01, 3.91, 26.63], [-3.22, 5.95, 26.26], [-3.22, 2.67, 25.14], [-5.01, 0.63, 24.78], [-5.01, 4.8, 24.41], [-3.17, 6.47, 22.96], [-4.91, 2.2, 23.05], [-3.18, 3.95, 22.92], [-4.96, 4.68, 21.42], [-4.83, 0.61, 21.23], [-3.2, 2.49, 20.88], [-3.2, 6.32, 19.7], [-6.72, 3.96, 19.38], [-5.07, 1.8, 18.84], [-6.8, 0.11, 33.56], [-8.59, 2.4, 33.86], [-6.8, 4.02, 33.83], [-8.59, 4.86, 32.48], [-8.58, 0.74, 32.12], [-6.8, 2.78, 31.64], [-6.8, 5.89, 30.56], [-8.58, 3.93, 30.23], [-8.59, 1.5, 29.89], [-6.8, 3.24, 28.44], [-8.59, 5.47, 28.44], [-6.8, 0.65, 28.44], [-8.59, 1.52, 26.99], [-8.59, 3.91, 26.63], [-6.8, 5.95, 26.26], [-6.8, 2.67, 25.14], [-8.59, 0.63, 24.78], [-8.59, 4.8, 24.41], [-6.79, 6.48, 22.98], [-8.7, 2.17, 22.94], [-6.75, 3.88, 23.01], [-8.37, 4.57, 21.37], [-8.58, 0.44, 21.24], [-6.69, 2.28, 21.06], [-6.58, 6.26, 19.88], [-8.61, 2.5, 19.72], [-8.79, 0.44, 18.6], [-10.37, 0.11, 33.56], [-12.16, 2.4, 33.86], [-10.37, 4.02, 33.83], [-12.16, 4.86, 32.48], [-12.16, 0.74, 32.12], [-10.37, 2.78, 31.64], [-10.37, 5.89, 30.56], [-12.16, 3.93, 30.23], [-12.16, 1.5, 29.89], [-10.37, 3.24, 28.44], [-12.16, 5.47, 28.44], [-10.37, 0.65, 28.44], [-12.16, 1.52, 26.99], [-12.16, 3.91, 26.63], [-10.37, 5.95, 26.26], [-10.37, 2.67, 25.14], [-12.16, 0.63, 24.78], [-12.16, 4.8, 24.41], [-10.4, 6.47, 23.03], [-12.17, 2.23, 22.99], [-10.41, 3.99, 22.94], [-12.5, 4.87, 21.54], [-12.21, 0.74, 21.16], [-10.64, 2.88, 20.76], [-10.49, 5.89, 20.21], [-12.14, 4.13, 19.28], [-11.59, 1.41, 18.63]], "largest_force_eV_per_A": 0.047}, "notes_on_the_results": {"warnings": ["The joined cell has rearranged, moving an atom of Si in Pd₂Si by 1.7 Å, and another search could end elsewhere.", "Alone, the slab of Pd₂Si has rearranged, moving an atom of Si by 1.8 Å, much as in the joined cell. Its bare levels are that slab's, and the work is measured against it."]}, "run_times": ["structure search with the learned potential PET-MAD and D3 (189 atoms): 427 s on 16 vCPUs (AMD EPYC).", "r²SCAN+rVV10 relaxation of a slab in our DFT code, 7 runs (81 to 189 atoms): 134 to 1,374 s each on 16 vCPUs (AMD EPYC, Intel Xeon).", "r²SCAN+rVV10 single point of a slab in our DFT code, 7 runs (81 to 189 atoms): 50 to 555 s each on 16 vCPUs (AMD EPYC, Intel Xeon)."]}